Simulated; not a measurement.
{"formula": "NbMn4Rh", "space_group": "F-43m", "property": "relaxed structure and formation energy", "method": {"name": "r²SCAN", "program": "dft", "known_error": "On magnetic metals in our tests, it missed measured formation enthalpies by 0.08 eV per atom and volumes by 2% on average. Its competing phases and elements may have used any of our builds. Put on one zero, their energies agreed within 0.13 meV per atom in nine of ten, but about one magnetic run in fifty ended in another state."}, "notes": ["A learned potential took the relaxation's first steps, and DFT finished it. No distortion of lower symmetry was looked for, except any that an order of spins or orbitals brings, so the crystal may be unstable against one.", "The hull is built from a list of measured and predicted phases of these elements, in the same method. Most of those were relaxed by a learned potential and then loosely by DFT, which in a few left the potential's cell as it was.", "In our tests the cohesive energies of 22 transition metals missed by 0.4 eV per atom on average, and a compound carries its elements' errors in proportion.", "The states at the Fermi level are averaged over about 0.1 eV.", "The formation energy is relative to bcc Nb, antiferromagnetic δ-Mn (lower in r²SCAN than its usual form) and fcc Rh.", "Our list of phases has no other structure of this formula, so none was compared.", "r²SCAN can give a metal moments that are too large, or that the real one lacks, and can choose the wrong order.", "r²SCAN's large moments on Mn made several metals' volumes over 5% too large in our tests."], "caution": "Some of these results are doubtful; see the notes after them.", "structure": {"cell": {"a": 6.956}, "sites": [["Nb", "4a", 0, 0, 0], ["Mn", "16e", 0.6236, 0.6236, 0.6236], ["Rh", "4c", 0.25, 0.25, 0.25]], "relaxed_in": "r²SCAN", "before_relaxation": {"source": "a calculated one from the Alexandria database", "space_group": "F-43m", "cell": {"a": 6.702}, "sites": [["Nb", "4a", 0, 0, 0], ["Mn", "16e", 0.6228, 0.6228, 0.6228], ["Rh", "4c", 0.25, 0.25, 0.25]]}}, "values": {"formation_energy_eV_per_atom": -0.039, "energy_above_hull_meV_per_atom": 194, "cohesive_energy_eV_per_atom": 4.17, "band_gap_eV": 0.0, "states_at_fermi_level_per_eV_per_atom": 0.58, "unenhanced_sommerfeld_coefficient_mJ_per_K2_per_mol_of_atoms": 1.37, "density_g_per_cm3": 8.2, "volume_Å3_per_atom": 14.02, "magnetic_order": "antiferromagnetic", "kind_of_order_is_decided_in_this_method": true, "net_moment_μB_per_formula_unit": 0.0, "dimensions_of_bonding": 3, "is_polar": false, "nearest_neighbours_Å": {"Mn–Mn": 2.43, "Mn–Rh": 2.88, "Nb–Mn": 2.89}, "neighbours": {"Nb": "12 Mn at 2.89 Å and 4 Rh at 3.01 Å", "Mn": "6 Mn (3 at 2.43 and 3 at 2.49 Å), 3 Rh at 2.88 Å and 3 Nb at 2.89 Å [icosahedron]", "Rh": "12 Mn at 2.88 Å and 4 Nb at 3.01 Å"}, "lowest_mixture_of_other_formulas": [{"formula": "Mn3Rh", "space_group": "Pm-3m", "share_of_atoms": 0.632, "formation_energy_eV_per_atom": -0.331, "structure_is_from": "the Materials Project"}, {"formula": "NbMn2", "space_group": "Ama2", "share_of_atoms": 0.289, "formation_energy_eV_per_atom": -0.037}, {"formula": "Nb8Rh", "space_group": "I4/mmm", "share_of_atoms": 0.079, "formation_energy_eV_per_atom": -0.157, "structure_is_from": "OQMD"}], "energy_above_that_mixture_meV_per_atom": 194}, "notes_on_the_results": {"notes": ["In its magnetic order, a distortion strains the crystal by up to 1.6% and shifts atoms by up to 0.05 Å, which is averaged out in the structure that is given."]}, "run_times": {"relaxation_and_ground_state": ["The learned potential PET-OMat, first guess at the structure, which DFT may not use (6 atoms): 7 s on 4 vCPUs (AMD EPYC).", "r²SCAN single point, 4 runs (6 atoms, spin-polarised): from 16 s (7×7×7 k-mesh, light settings) to 38 s (5×5×5 k-mesh) on 4 vCPUs, summing to 88 s.", "r²SCAN relaxation (6 atoms, 8×8×8 k-mesh, spin-polarised, 6 steps): 22 s on 4 vCPUs (AMD EPYC).", "r²SCAN relaxation, 3 runs (spin-polarised): from 17 s (6 atoms, 8×8×8 k-mesh, 7 steps) to 29 s (12 atoms, 256 k-points, 8 steps) on 16 vCPUs (AMD EPYC), summing to 66 s.", "r²SCAN single point, 21 runs: from 6 s (6 atoms, 7×7×7 k-mesh, light settings) to 36 s (6 atoms, 10×10×10 k-mesh, spin-polarised) on 4 vCPUs (AMD EPYC), summing to 6.3 min.", "r²SCAN single point, 3 runs (12 atoms, spin-polarised): from 18 s to 20 s (both of those: 216 k-points, light settings) on 16 vCPUs (AMD EPYC), summing to 57 s.", "r²SCAN single point with band energies (12 atoms, 490 k-points, bands at 144 k-points, spin-polarised): 32 s on 16 vCPUs (AMD EPYC).", "Together these used 74 vCPU-minutes."]}}